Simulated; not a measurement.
{"formula": "Ba3Ga2O6", "space_group": "I4/mmm", "property": "effective masses", "method": {"name": "r²SCAN without spin–orbit coupling or phonons, as the bare bands' conductivity masses, averaged over each edge's carriers at 300 K", "program": "The DFT code and BoltzTraP2 26.3.1"}, "notes": ["A carrier's mass is the harmonic mean over directions.", "The distance to the next band is the least at one k-point, among the states within 0.1 eV of the edge.", "Values are capped at 50 mₑ. A heavier mass is only rough, and the interpolation's noise can make it far too light.", "Coordinates of k are in the reciprocal axes of the conventional cell.", "The remaining notes are on the crystal's structure and ground state.", "The gap in r²SCAN is typically 20 to 30% too narrow, by our tests."], "caution": "Some of these results are doubtful; see the notes after them.", "values": {"electron_mass_mₑ": 0.42, "electron_masses_by_direction_mₑ": {"in the ab plane": 0.32, "along c": 1.1}, "electron_density_of_states_mass_mₑ": 0.46, "effective_density_of_conduction_states_at_300_K_per_cm3": 7.7e+18, "conduction_bottom_at": "Γ", "distance_to_the_next_conduction_band_eV": 1.18, "hole_mass_mₑ": 1.5, "hole_masses_by_direction_mₑ": {"in the ab plane": 1.0, "along c": "over 50"}, "hole_density_of_states_mass_mₑ": 2.7, "effective_density_of_valence_states_at_300_K_per_cm3": 1.1e+20, "valence_top_at": "zone-boundary point k = (0.5, 0.5, 0.5)", "distance_to_the_next_valence_band_eV": 0.0}, "structure": {"cell": {"a": 3.962, "c": 21.65}, "sites": [["Ba", "2a", 0, 0, 0], ["Ba", "4e", 0, 0, 0.182], ["Ga", "4e", 0, 0, 0.3947], ["O", "4e", 0, 0, 0.3084], ["O", "8g", 0, 0.5, 0.0873]], "relaxed_in": "r²SCAN", "starting_structure": "a calculated one from the Open Quantum Materials Database"}, "ground_state": {"method": "r²SCAN", "program": "dft", "energy_above_hull_meV_per_atom": 80, "magnetic_order": "none"}, "notes_on_the_results": {"notes": ["Holes, whose edge lies at the zone-boundary point k = (0.5, 0.5, 0.5): 1.03 mₑ in the ab plane and over 4000 along c, with a harmonic mean of 1.54. Their density-of-states mass, with all bands and valleys, is 2.73 mₑ. At the edge's own wavevector, the next band lies 0.04 eV lower. Among the states within 0.1 eV of the edge, that vertical distance falls to zero.", "The gap of these bands, 1.38 eV, is well under HSE06's with spin–orbit coupling, 2.42, so their edges may be other states than the real ones, or have other shapes."], "on_the_method": {"known_error": "These bands' gap is far from HSE06's, which our tests don't cover, and a light band's mass can then be off by a factor of two or more."}}, "run_times": {"this_property": ["r²SCAN single point with band energies, 3 runs (11 atoms, 64 k-points): from 9 s (bands at 45 k-points) to 13 s (bands at 54 k-points) on 4 vCPUs (AMD EPYC), summing to 32 s.", "r²SCAN single point with band energies, 4 runs (11 atoms, 64 k-points): from 8 s (bands at 157 k-points) to 22 s (bands at 320 k-points) on 16 vCPUs (AMD EPYC), summing to 53 s.", "BoltzTraP2, band interpolation and Boltzmann transport (11 atoms, 3 bands, 424 irreducible k-points): 14 s on 4 vCPUs (Intel Xeon).", "Together these used 17 vCPU-minutes."]}}